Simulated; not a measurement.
{"formula": "Fr2NaCoF6", "space_group": "C2/m", "property": "band gap", "method": {"name": "HSE06, without phonons or spin–orbit coupling, but for the values that name the coupling", "program": "dft", "known_error": "In our tests on 44 magnetic insulators of 3d metals, HSE06 missed the measured gap, mostly an edge of absorption, by 0.7 eV on average, and was usually too wide."}, "notes": ["Whether the gap is direct is judged in the zone of the magnetic cell, which is twice as large as the crystal's primitive cell and folds its bands.", "Excitations within a partly filled d shell can absorb light far below this gap.", "That is with the moments along c, and is only an estimate, since a magnet's band edges may be other states in the two methods.", "The remaining notes are on the crystal's structure and ground state.", "Nearly all the compounds of Fr from which the hull is built are copies of like elements' compounds, so a missing competing phase is likelier than usual.", "r²SCAN+U can choose the wrong magnetic order, or give one to a crystal that really has none.", "With a U, an order of the d orbitals can distort a crystal far more than it really does."], "caution": "The crystal's structure or ground state is in some doubt; see the notes after the results.", "structure": {"cell": {"a": 11.005, "b": 6.348, "c": 10.786, "beta": 109.92}, "sites": [["Fr", "4i", 0.1302, 0, 0.383], ["Fr", "4i", 0.2811, 0, 0.8478], ["Na", "4i", 0.405, 0, 0.2102], ["Co", "2a", 0, 0, 0], ["Co", "2d", 0, 0.5, 0.5], ["F", "4i", 0.1845, 0, 0.1082], ["F", "4i", 0.3981, 0, 0.6168], ["F", "8j", 0.0361, 0.2199, 0.8944], ["F", "8j", 0.1052, 0.2888, 0.6133]], "relaxed_in": "r²SCAN+U (U = 2.3 eV on Co)", "starting_structure": "a guess, made by putting other elements into another crystal's structure, with its cell estimated from like compounds, by learned potentials and a fit to DFT's volumes"}, "values": {"band_gap_eV": 3.97, "gap_type": "direct", "least_direct_gap_eV": 3.97, "band_gap_with_spin_orbit_eV": 3.89, "sizes_of_the_largest_moments_within_atomic_spheres_μB": {"Co": 3.23, "F": 0.11}}, "ground_state": {"method": "r²SCAN+U", "program": "dft", "energy_above_hull_meV_per_atom": 0, "band_gap_eV": 2.39, "band_gap_with_spin_orbit_eV": 2.32, "magnetic_order": "antiferromagnetic", "kind_of_order_is_decided_in_this_method": false}, "notes_on_the_results": {"notes": ["The gap with spin–orbit coupling is HSE06's, less the 0.08 eV that the coupling takes from the gap in r²SCAN+U on this structure.", "The remaining notes are on the crystal's structure and ground state.", "The crystal's structure is within 0.1 Å of space group R-3m.", "The crystal's relaxation began in space group R-3m with 20 atoms in the primitive cell, and didn't keep that symmetry.", "The magnetic order is undecided, since the lowest states are too close to rank with confidence.", "The gap depends on the order: in r²SCAN+U and on the same k-points, another state, with a net moment of 4.0 μB per formula unit, has a gap that is 0.07 eV narrower."]}, "run_times": {"this_property": ["HSE06 single point with band energies (40 atoms, 9 k-points, bands at 3 k-points, spin-polarised): 53 s on 32 vCPUs (AMD EPYC)."]}}